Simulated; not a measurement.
{"formula": "Mn2Pd8Sn", "space_group": "C2/m", "property": "magnetic moments under pressure", "method": {"name": "r²SCAN, from cells of slightly less and more volume with the shape and atoms relaxed, at 0 K", "program": "dft", "known_error": "In our tests of r²SCAN on three strongly magnetic metals, the net moment's fall with pressure was within 12% of the measured one in two of them, but three times too small in YFe₂, and in 29 crystals whose d ln m/d ln V was 1 or more, another meta-GGA found no magnetic order in half, and typically differed by a factor of two in the rest."}, "notes": ["The values leave out spin–orbit coupling.", "The remaining notes are on the crystal's structure and ground state.", "r²SCAN can give a metal moments that are too large, or that the real one lacks, and can choose the wrong order."], "values": {"log_moment_slope_with_log_volume": 0.33, "hydrostatic_bulk_modulus_GPa": 159}, "structure": {"cell": {"a": 14.046, "b": 4.032, "c": 6.168, "beta": 105.43}, "sites": [["Mn", "4i", 0.2764, 0, 0.3535], ["Pd", "4i", 0.0967, 0, 0.4616], ["Pd", "4i", 0.1808, 0, 0.9164], ["Pd", "4i", 0.3544, 0, 0.8008], ["Pd", "4i", 0.4564, 0, 0.2714], ["Sn", "2a", 0, 0, 0]], "relaxed_in": "r²SCAN", "starting_structure": "a calculated one from the Alexandria database"}, "ground_state": {"method": "r²SCAN", "program": "dft", "energy_above_hull_meV_per_atom": 19, "magnetic_order": "antiferromagnetic"}, "notes_on_the_results": {"notes": ["With 2% less and more volume (steps of 0.02 in ln V), and the shape and atoms relaxed, in the same magnetic order, the pressure changes by +3.34 and −3.01 GPa, which is a bulk modulus of 159 GPa. Each 1% of volume changes a by 0.33%, b by 0.37% and c by 0.29%, and the angles too.", "The integral of the spin density's size, which is 0.85 μB per atom, changes by −0.67% when squeezed and by +0.64% when stretched, so d ln m/d ln V is 0.33."]}, "run_times": {"this_property": ["r²SCAN relaxation in a fixed cell, 9 runs (11 atoms, 576 k-points, spin-polarised): from 83 s (1 step) to 4.1 min (2 steps) on 16 vCPUs (Intel Xeon), summing to 20 min."]}}